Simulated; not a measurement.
{"conductor": "TaN (WC type)", "space_group": "P-6m2 (187)", "shape": "a free-standing (11-20) film", "atoms_in_the_bare_cut's_repeat": "Ta12N12", "nominal_thickness_nm_at_r²SCAN's_lattice": 1.76, "series": ["The (11-20) films of TaN (WC type)", "Conductors' bare films of about 1.8 nm in thickness"], "about": "The ballistic conductance counts the channels that are open along the current, with the atoms at rest. It's the most that this perfect periodic structure could pass, with ideal contacts, and isn't a resistivity: a real line conducts far less once it's longer than a mean free path, and roughness can scatter its surface's states most.", "method": "Plane-wave PAW DFT in VASP, in r²SCAN, PBEsol and RPBE, at 450 eV, with the datasets N and Ta_pv, about 15 Å of vacuum and no dipole correction. The structure is r²SCAN's, and in PBEsol and RPBE it's scaled evenly to that method's own bulk volume, without being relaxed again. The self-consistent run, which gives the work function, has a Gaussian smearing of 0.06 eV, and k-points that span 60 Å or more. In its fixed potential we took the bands and their slopes at 732 k-points in r²SCAN, on a mesh that is 2 times as fine near the Fermi level. Our own script then continued each level linearly across its cell of that mesh, found the chemical potential at 300 K, and averaged the number of open channels over the electrons' energies. The bulk's values are calculated likewise, along the same direction. The nominal thickness is that of a layer that holds the conductor's atoms at the bulk's mean volume for an atom. The excess energy is at 0 K, over as much of the bulk crystal as its atoms make. 1 fΩ m² is 10⁻¹⁵ Ω m², and one quantum is 77.5 µS.", "structure_found_by": "It's a flat cut through the crystal. It keeps r²SCAN's bulk lattice along its plane, in the shortest repeat. PBEsol relaxed all its atoms, both as cut and from a shaken start with no symmetry. The shaken one ended no lower, to within 8 meV, so r²SCAN then relaxed the other. Longer repeats and other packings weren't searched, so it needn't be the lowest form, and a real film might reconstruct or break up. r²SCAN's relaxation has 0.1 eV of smearing, and k-points that span 40 Å or more. With those it also tried a start with parallel moments and one with mixed signs. The cell is 0.185 eV lower with moments, so it was relaxed again with them, and the other methods start from those. Each method's final run also started from larger moments, whose state is taken, with no further relaxation, if it's over 3 meV lower. Another magnetic order may be lower still.", "tests": "Our sums gave free electrons' exact conductance within 1% in one, two and three dimensions, but they can miscount at a node or a small gap, usually upwards, unless the mesh there is very fine. Several metals' bulk conductances are within about 1% of those that a second code, our DFT code, gave by another method, and CoSi's and CuAl2's within 3%. A finer mesh moved most tested bulks' by at most about 1%. In seven films, of Cu, Ru, Mo, NiAl, MoP, CoSi and NbAs, a cutoff of 600 eV, 5 Å more vacuum, denser k-points or a finer mesh for the bands moved r²SCAN's conductance by at most 1.1%, its excess energy by 0.4% and its work function by 0.03 eV (0.7%). ", "lab_check": "The conductance hasn't been checked against measurements. The work functions missed our check, on 24 clean faces of ten elements, in films of 1.5 nm or more, against Derry, Kern and Worth's recommended values (as arXiv:1902.07811 quotes them). On average r²SCAN's were 0.28 eV (5.9%) off, PBEsol's 0.20 eV (4.2%) and RPBE's 0.41 eV (8.7%), mostly too low, where our mark was 5%. Their changes between faces were 38 to 43% off, against a mark of 35%, though about 89% had the right sign.", "doubts": ["Some of these results are doubtful; see the notes after them."], "results": {"r²SCAN": {"ballistic_conductance_along": {"[0001]": {"in_quanta_of_2e2_over_h_per_nm_of_width": 5.49, "per_area_of_the_cross_section_per_fOhm_m2": 0.241, "the_bulk's_per_fOhm_m2": 0.0236, "over_the_bulk's": 10.2, "quanta_with_the_chemical_potential_shifted_by_eV": {"-0.2": 5.81, "-0.1": 5.94, "+0.1": 6.19, "+0.2": 5.22}, "percent_in_the_up_spin": 53, "conductivity_over_the_bulk's_if_all_states_had_one_lifetime": 9.99}, "[1-100]": {"in_quanta_of_2e2_over_h_per_nm_of_width": 2.41, "per_area_of_the_cross_section_per_fOhm_m2": 0.106, "the_bulk's_per_fOhm_m2": 0.0358, "over_the_bulk's": 2.96, "quanta_with_the_chemical_potential_shifted_by_eV": {"-0.2": 4.16, "-0.1": 3.1, "+0.1": 2.49, "+0.2": 2.38}, "percent_in_the_up_spin": 55, "conductivity_over_the_bulk's_if_all_states_had_one_lifetime": 1.7}}, "density_of_states_at_the_chemical_potential_per_eV_and_atom_of_the_conductor": 0.168, "the_bulk's_density_of_states": 0.0277, "work_function_eV": 4.27, "excess_energy_eV_per_atom": 0.257, "excess_energy_per_nominal_surface_J_m2": 3.37, "moments_in_the_atoms'_spheres_muB": {"least": 0.0, "most": 0.45, "sum": 1.1}}, "PBEsol": {"lengths_scaled_by": 0.9952, "ballistic_conductance_along": {"[0001]": {"in_quanta_of_2e2_over_h_per_nm_of_width": 6.77, "per_area_of_the_cross_section_per_fOhm_m2": 0.299, "the_bulk's_per_fOhm_m2": 0.032, "over_the_bulk's": 9.36, "quanta_with_the_chemical_potential_shifted_by_eV": {"-0.2": 7.28, "-0.1": 6.93, "+0.1": 6.66, "+0.2": 6.96}, "percent_in_the_up_spin": 58, "conductivity_over_the_bulk's_if_all_states_had_one_lifetime": 8.76}, "[1-100]": {"in_quanta_of_2e2_over_h_per_nm_of_width": 3.41, "per_area_of_the_cross_section_per_fOhm_m2": 0.151, "the_bulk's_per_fOhm_m2": 0.0464, "over_the_bulk's": 3.25, "quanta_with_the_chemical_potential_shifted_by_eV": {"-0.2": 4.6, "-0.1": 3.98, "+0.1": 3.65, "+0.2": 3.93}, "percent_in_the_up_spin": 66, "conductivity_over_the_bulk's_if_all_states_had_one_lifetime": 1.85}}, "density_of_states_at_the_chemical_potential_per_eV_and_atom_of_the_conductor": 0.234, "the_bulk's_density_of_states": 0.0345, "work_function_eV": 4.42, "excess_energy_eV_per_atom": 0.263, "excess_energy_per_nominal_surface_J_m2": 3.47, "moments_in_the_atoms'_spheres_muB": {"least": 0.0, "most": 0.25, "sum": 0.64}}, "RPBE": {"lengths_scaled_by": 1.0087, "ballistic_conductance_along": {"[0001]": {"in_quanta_of_2e2_over_h_per_nm_of_width": 5.76, "per_area_of_the_cross_section_per_fOhm_m2": 0.251, "the_bulk's_per_fOhm_m2": 0.028, "over_the_bulk's": 8.97, "quanta_with_the_chemical_potential_shifted_by_eV": {"-0.2": 6.64, "-0.1": 6.34, "+0.1": 5.17, "+0.2": 6.0}, "percent_in_the_up_spin": 57, "conductivity_over_the_bulk's_if_all_states_had_one_lifetime": 8.79}, "[1-100]": {"in_quanta_of_2e2_over_h_per_nm_of_width": 2.42, "per_area_of_the_cross_section_per_fOhm_m2": 0.106, "the_bulk's_per_fOhm_m2": 0.0413, "over_the_bulk's": 2.55, "quanta_with_the_chemical_potential_shifted_by_eV": {"-0.2": 4.37, "-0.1": 3.09, "+0.1": 2.06, "+0.2": 3.08}, "percent_in_the_up_spin": 64, "conductivity_over_the_bulk's_if_all_states_had_one_lifetime": 1.56}}, "density_of_states_at_the_chemical_potential_per_eV_and_atom_of_the_conductor": 0.191, "the_bulk's_density_of_states": 0.034, "work_function_eV": 4.15, "excess_energy_eV_per_atom": 0.22, "excess_energy_per_nominal_surface_J_m2": 2.84, "moments_in_the_atoms'_spheres_muB": {"least": 0.0, "most": 0.35, "sum": 0.9}}, "PBEsol+SOC": {"no_result": "It's magnetic in PBEsol, and we added spin–orbit coupling only where there are no moments."}}, "agreement_on_the_conductance_per_area": {"[0001]": {"range_across_methods_as_percent_of_their_mean": 22, "it_is": "above the bulk's in every method"}, "[1-100]": {"range_across_methods_as_percent_of_their_mean": 38, "it_is": "above the bulk's in every method"}}, "inside_the_film": {"about": "In r²SCAN. The shares of the conductance along [0001] weigh each state by its projections on the atoms' spheres, which favour d orbitals.", "layers": 12, "spacings_of_the_top_layers_in_the_bulk_and_here_A": [[1.469, 1.339], [1.469, 1.495], [1.469, 1.466]], "percent_of_the_conductance_by_layer_from_the_top": [["TaN", 26.5], ["TaN", 12.5], ["TaN", 5.0], ["TaN", 2.4], ["TaN", 2.2], ["TaN", 1.3], ["TaN", 1.3], ["TaN", 2.2], ["TaN", 2.4], ["TaN", 5.0], ["TaN", 12.5], ["TaN", 26.5]]}, "structure_in_r²SCAN": {"repeat_A": [[2.8862, 0.0, 0.0], [0.0, 5.0874, 0.0]], "currents'_directions": {"[0001]": [1.0, 0.0, 0.0], "[1-100]": [0.0, 1.0, 0.0]}, "atoms_A": [["N", 1.443, 0.96, 7.646], ["Ta", 0.0, 2.44, 7.59], ["N", 1.443, 3.409, 8.971], ["Ta", 0.0, 0.009, 8.942], ["N", 1.443, 0.834, 10.453], ["Ta", 0.0, 2.546, 10.451], ["N", 1.443, 3.39, 11.92], ["Ta", 0.0, -0.005, 11.915], ["N", 1.443, 0.846, 13.391], ["Ta", 0.0, 2.54, 13.393], ["N", 1.443, 3.387, 14.864], ["Ta", 0.0, -0.004, 14.863], ["N", 1.443, 0.843, 16.336], ["Ta", 0.0, 2.539, 16.337], ["N", 1.443, 3.39, 17.809], ["Ta", 0.0, -0.004, 17.807], ["N", 1.443, 0.846, 19.28], ["Ta", 0.0, 2.538, 19.285], ["N", 1.443, 3.378, 20.747], ["Ta", 0.0, 0.002, 20.749], ["N", 1.443, 0.865, 22.229], ["Ta", 0.0, 2.553, 22.258], ["N", 1.443, 3.504, 23.554], ["Ta", 0.0, -0.104, 23.61]], "their_moments_muB": [0.01, 0.47, 0.0, 0.08, 0.0, 0.01, 0.0, 0.01, 0.0, 0.01, 0.0, 0.0, 0.0, 0.0, 0.0, 0.01, 0.0, 0.01, 0.0, 0.01, 0.0, 0.08, 0.01, 0.47]}, "notes_on_the_results": {"doubts": ["It has moments in r²SCAN, unlike the bulk in these runs. r²SCAN tends to overestimate a metal's moments, so they may be too large or spurious."]}, "run_times": ["r²SCAN relaxation of a bulk crystal, in VASP, 2 runs (2 atoms): 12 to 44 s each on 16 vCPUs (AMD EPYC, Intel Xeon).", "r²SCAN bands of a bulk crystal, in VASP (2 atoms): 494 s on 16 vCPUs (AMD EPYC).", "PBEsol relaxation of a bulk crystal, in VASP, 2 runs (2 atoms): 13 to 15 s each on 16 vCPUs (Intel Xeon).", "PBEsol bands of a bulk crystal, in VASP (2 atoms): 133 s on 16 vCPUs (Intel Xeon).", "RPBE relaxation of a bulk crystal, in VASP, 2 runs (2 atoms): 20 to 30 s each on 16 vCPUs (AMD EPYC).", "RPBE bands of a bulk crystal, in VASP (2 atoms): 160 s on 16 vCPUs (AMD EPYC).", "PBEsol bands with spin–orbit coupling of a bulk crystal, in VASP (2 atoms): 772 s on 16 vCPUs (AMD EPYC).", "PBEsol relaxation of a film, in VASP, 2 runs (24 atoms): 1,090 to 2,090 s each on 16 vCPUs (AMD EPYC, Intel Xeon).", "r²SCAN relaxation of a film, in VASP, 2 runs (24 atoms): 2,473 to 3,704 s each on 16 vCPUs (AMD EPYC, Intel Xeon).", "r²SCAN single point of a film, in VASP, 3 runs (24 atoms): 1,318 to 3,481 s each on 16 vCPUs (AMD EPYC, Intel Xeon).", "r²SCAN bands of a film, in VASP (24 atoms): 31,552 s on 16 vCPUs (AMD EPYC).", "r²SCAN single point of a bulk crystal, in VASP (2 atoms): 107 s on 16 vCPUs (AMD EPYC).", "PBEsol bands of a film, in VASP (24 atoms): 4,269 s on 16 vCPUs (Intel Xeon).", "PBEsol single point of a film, in VASP (24 atoms): 1,871 s on 16 vCPUs (AMD EPYC).", "PBEsol single point of a bulk crystal, in VASP (2 atoms): 25 s on 16 vCPUs (Intel Xeon).", "RPBE bands of a film, in VASP (24 atoms): 13,249 s on 16 vCPUs (AMD EPYC).", "RPBE single point of a film, in VASP (24 atoms): 1,280 s on 16 vCPUs (Intel Xeon).", "RPBE single point of a bulk crystal, in VASP (2 atoms): 40 s on 16 vCPUs (Intel Xeon)."]}